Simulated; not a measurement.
{"formula": "Sr3Sn2O7", "space_group": "Cmcm", "property": "barrier to an atom's migration", "of": {"atom": "O", "mechanism": "interstitial", "path": "the easiest"}, "method": {"name": "r²SCAN in a supercell, on paths from nudged elastic bands in the learned potential PET-MAD", "program": "The DFT code, with UPET 0.3.1 and ASE 3.30 for the paths", "known_error": "For insulators' own interstitials we have compared only four barriers with measurements, and plain r²SCAN was 0.2 to 0.4 eV too low for F in three fluorites, and 0.06 for Ag in AgBr; the highest of those barriers is about 1.0 eV."}, "notes": ["The barrier is the least energy, above the lowest form of one isolated interstitial, at which the hops that were found join into an endless path. The energy to make the interstitial, its binding to other defects, and zero-point motion are left out.", "The supercell has 96 atoms and repeats every 8.1 Å, with the crystal's lattice held. The supercell is neutral, but its interstitial may pass charge to the crystal's bands, and a real one may be charged.", "The limiting hop is that of DFT's path, and needn't be the one that sets the potential's own barrier.", "For such a defect a potential can be much farther from DFT than for a simple ion in a salt.", "The search follows a limited number of forms and hops, and can miss a lower path.", "Fixed settings of the search for hops, unless a run says otherwise: BFGS relaxes the defect's forms to 0.015 eV/Å or for 150 steps, whichever comes first. Each hop is first relaxed halfway along, in up to 5 of the roomiest ways past the atoms in between. Only hops that may bear on a barrier, and a few more, get a band, by one of those ways. Another way gets one only if its middle lies below that band's top, so a lower way can be missed. A band starts with 5 to 9 images between its ends, and has springs of 1 eV/Å² and the improved tangent. FIRE moves it to 0.3 eV/Å or for 25 steps, and then, with its top image climbing and looser limits for the others, to 0.04 eV/Å or for 80 steps. A band that passes a resting place is split there. A top image that hasn't settled is then moved on its own, by BFGS. A hop is given up if its ends relax to other places, if over 0.12 eV/Å is left on its top image, or if an atom jumps over 2.2 Å between images. In a larger cell BFGS relaxes each form and saddle to 0.01 eV/Å or for 110 steps, with a saddle kept from moving along its band. Any band still running 120 minutes into the search is stopped, and so is any relaxation at 180 minutes.", "Fixed settings of DFT's correction of a hop: it takes up to 10 quasi-Newton steps, which start from the potential's force constants and move no atom over 0.2 Å. They end once the next is predicted to change the energy by under 0.02 eV, or 0.06 after the last that is allowed, and that change is added. A saddle whose first forces reach 0.15 eV/Å (rms) is also tested by a step off it, if any step is left.", "The values leave out spin–orbit coupling.", "The remaining notes are on the crystal's structure and ground state.", "The gap in r²SCAN is typically 20 to 30% too narrow, by our tests."], "caution": "Some of these results are doubtful; see the notes after them.", "values": {"barrier_eV": 1.18, "path_crosses_the_crystal": "along c", "hops_calculated_in_DFT": [{"between": "form B and form B", "length_Å": 1.95, "direction": "in the bc plane", "saddle_above_the_lowest_form_eV": 1.18}, {"between": "form A and form A", "atoms_move_in_step": false, "atoms_move_by_Å": [2.98, 1.04], "saddle_above_the_lowest_form_eV": 1.19}], "energy_above_the_lowest_form_eV": {"form A": 0.0, "form B": 0.08}, "neighbours_of_the_moving_atom": {"at_the_limiting_saddle": "2 Sr at 2.33 Å and 2 O at 1.96 Å", "nearest_other_atom_there": "O at 2.79 Å", "nearest_Sr_there_had_they_not_moved": "2.15 Å"}, "by_the_learned_potential_alone": {"barrier_without_size_correction_eV": 1.28, "energies_along_the_limiting_hop_without_size_correction_eV": [0.23, 0.22, 0.2, 0.17, 0.13, 0.24, 1.35, 0.23, 0.13], "limiting_hop_bows_by_Å": 0.1}}, "structure": {"cell": {"a": 20.539, "b": 5.798, "c": 5.722}, "sites": [["Sr", "4c", 0, 0.2468, 0.25], ["Sr", "8g", 0.1868, 0.2387, 0.25], ["Sn", "8g", 0.0985, 0.7489, 0.25], ["O", "4c", 0, 0.6836, 0.25], ["O", "8e", 0.0843, 0, 0], ["O", "8e", 0.3898, 0, 0], ["O", "8g", 0.197, 0.8036, 0.25]], "relaxed_in": "r²SCAN", "starting_structure": "a calculated one from the Materials Project"}, "ground_state": {"method": "r²SCAN", "program": "dft", "energy_above_hull_meV_per_atom": 1, "magnetic_order": "none"}, "notes_on_the_results": {"notes": ["The potential's own figures, the hops' lengths and the neighbours at the saddle come from structures that the learned potential PET-MAD relaxed and DFT didn't. The potential was trained on r²SCAN.", "In PET-MAD the perfect supercell is slightly unstable: relaxed from small random shifts, its atoms end up to 0.22 Å from their sites, and its energy falls by 1.5 meV per atom, or 0.14 eV in all. The hops are those of the distorted supercell, with one of each kind standing for the rest.", "As the potential relaxes it in this supercell, without DFT, the interstitial can rest in several forms. Form A is at (0.22, 0.10, 0.62), with 1 O at 1.48 Å. Form B, which is 0.12 eV higher, is at (0.22, 0.63, 0.11), with 1 O at 1.48 Å.", "The path passes a resting place that DFT didn't calculate, and that the potential, on a structure that it alone relaxed, puts within 0.04 eV of the lowest form. If DFT had it lower than that form, the barrier would be higher by the difference. For the lowest interstitial, the limiting saddle and the other form, DFT's energy is that of a structure which the potential relaxed and DFT didn't, since DFT's forces on it were already small. The path also needs 2 other kinds of hop, with lower saddles, which this calculation left to the potential.", "The barrier isn't corrected for the strain between the defect and its periodic copies, which is often worth 0.1 eV. The potential's correction, from a cell of 288 atoms (11.6 Å), wasn't applied, since not every form and saddle could be followed into that cell.", "In the potential, and before any correction for the cell's size, the limiting hop has a resting place on the way, 1.23 eV below the saddle.", "The interstitial and the saddle were both started with a spin, and ended with none.", "On the potential's interstitial and saddle, r²SCAN found forces of 0.05 eV/Å (rms), for which the change from relaxing, under 0.02 eV, was only estimated.", "Of 11 candidate hops, the potential has a finished band for 6. With no correction for the cell's size, it has the limiting hop's top at 1.35 eV. The lowest hops that this calculation left to the potential are one from form A to form B, in which 2 atoms move together, by 1.38 and 1.04 Å, with its top at 0.28 eV; another from form A to form B, in which 2 atoms move together, by 1.38 and 1.04 Å, at 0.28 eV; one from form B to form B, in which 2 atoms move together, by 1.38 and 1.38 Å, at 0.29 eV.", "By the potential alone, on structures that it relaxed and with its size corrections, joining hops into one network in the bc plane takes 0.07 eV more than its own easiest path. That path's saddle has no such correction, and can be 0.2 eV off.", "No barrier is given for all three directions, since the search in the learned potential found no path in all three directions among the hops of up to 5.7 Å that it screened. It dropped 5 of those, for lying over about 5 eV halfway or for sliding to another resting place. Longer hops, and paths by way of any but the lowest few resting places, weren't tried.", "In the supercell the potential has 1.28 eV for the saddle that limits its own easiest path, and on the same structures, with no atom moved, a second potential, PET-OMat, has 1.05 eV."]}, "run_times": {"this_property": ["The learned potential PET-MAD, relaxations and nudged elastic bands for an interstitial's hops, then single points of the smaller cell in PET-OMat (97 atoms, at least 6 paths, minima and saddles relaxed again with 289 atoms): 2.1 h on 16 vCPUs (AMD EPYC).", "The learned potential PET-MAD, finite-difference Hessian to precondition DFT's steps, 4 runs (97 atoms): 1.9 to 2.3 min each on 4 vCPUs (AMD EPYC), summing to 8.7 min.", "r²SCAN single point, 5 runs (97 atoms, 1 k-point, spin-polarised): 20 to 28 s each on 16 vCPUs (AMD EPYC), summing to 1.9 min.", "Together these used 35 vCPU-hours."]}}